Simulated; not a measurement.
{"formula": "La3NiGe2", "space_group": "Pnma", "property": "a calculation that gave no result", "of": {"calculation": "a core-hole calculation", "settings": {"element": "La"}}, "method": {"name": "a core-hole calculation in r²SCAN, for the crystal as relaxed in r²SCAN", "program": "VASP 6.6.1"}, "caution": "The crystal's structure or ground state is in some doubt; see the notes after the results.", "structure": {"cell": {"a": 12.073, "b": 4.361, "c": 12.002}, "sites": [["La", "4c", 0.0627, 0.25, 0.1274], ["La", "4c", 0.2179, 0.25, 0.8041], ["La", "4c", 0.3848, 0.25, 0.0538], ["Ni", "4c", 0.1267, 0.25, 0.3657], ["Ge", "4c", 0.2995, 0.25, 0.4922], ["Ge", "4c", 0.4741, 0.25, 0.8107]], "relaxed_in": "r²SCAN", "starting_structure": "a calculated one from the Open Quantum Materials Database"}, "ground_state": {"method": "r²SCAN", "program": "our DFT code", "energy_above_hull_meV_per_atom": 2, "magnetic_order": "ferromagnetic", "kind_of_order_is_decided_in_this_method": false}, "notes_on_the_results": {"notes": ["It was stopped before it finished.", "The remaining notes are on the crystal's structure and ground state.", "The magnetic order is undecided, since a rougher run with opposed spins, which are slight within the atomic spheres, ended near or below parallel spins and wasn't followed up. DFT often gives a metal weak moments that the real one lacks, so this one's may not be real."]}, "run_times": {"this_calculation": ["VASP, r²SCAN ground state with its core levels (24 atoms, 144 k-points, spin-polarised): 5.9 h on 16 vCPUs (AMD EPYC).", "VASP, r²SCAN ΔSCF core-level binding energy from a ground state and a core-hole run, unfinished (72 atoms, 3×3×3 k-mesh, spin-polarised): 20 h on 16 vCPUs (AMD EPYC).", "Together these used 414 vCPU-hours."]}}